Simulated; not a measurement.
{"material": "amorphous Fe₈₇Zr₁₃", "nominal_atomic_percent": {"Fe": 87.0, "Zr": 13.0}, "how_its_cells_were_made": "The learned potential PET-OMat-S 1.0 cooled 4 melts of about 100 atoms (starting temperature 1500 to 1900 K) at 12 to 15 K/ps, with its pressure corrected to DFT's, to 45% of their starting temperature, and then to 300 K in a few ps. VASP, in r²SCAN at one k-point, with collinear spin from a ferromagnetic start, then relaxed each glass's atoms and volume at 0 K. So fast a quench leaves more disorder than a real glass has, and the composition may really crystallise or unmix.", "cell": "Number 3 of 4. One cell's values scatter about the glass's.", "atoms_in_the_cell": {"Fe": 87, "Zr": 13}, "structure": {"method": "A learned potential's quench, relaxed in r²SCAN by VASP.", "cubic_cell_side_angstrom": 11.014, "positions_angstrom": {"Fe": [[0.75, 6.73, 8.14], [8.49, 4.28, 10.08], [7.27, 2.86, 1.32], [1.61, 1.09, 3.77], [5.33, 7.3, 1.76], [6.14, 3.78, 10.11], [8.85, 9.18, 6.22], [4.21, 7.0, 4.34], [3.61, 1.05, 10.93], [9.81, 4.64, 7.72], [2.42, 7.19, 5.97], [6.64, 10.04, 6.26], [4.43, 5.44, 0.27], [10.4, 1.56, 4.27], [10.81, 9.51, 0.6], [8.59, 0.77, 5.95], [9.29, 6.88, 7.01], [10.15, 0.62, 10.52], [4.47, 7.66, 10.38], [3.89, 0.5, 2.43], [0.13, 8.21, 6.07], [6.91, 6.37, 10.57], [2.16, 5.35, 4.01], [1.88, 10.22, 1.83], [0.45, 0.82, 8.37], [9.15, 0.57, 8.23], [2.93, 5.11, 7.19], [1.57, 10.81, 10.4], [8.09, 10.37, 10.48], [0.8, 3.22, 3.11], [6.48, 5.04, 1.45], [5.2, 10.55, 4.41], [10.14, 4.02, 4.56], [9.32, 6.44, 9.34], [5.98, 0.77, 0.26], [6.05, 1.38, 2.88], [6.92, 0.16, 8.35], [4.09, 9.66, 0.74], [1.74, 1.12, 6.31], [8.82, 8.07, 10.96], [7.71, 10.81, 3.98], [7.09, 7.39, 5.96], [8.21, 2.31, 3.71], [1.08, 2.23, 10.3], [8.37, 4.66, 2.91], [4.14, 8.98, 2.99], [10.29, 2.41, 6.59], [3.75, 1.46, 4.78], [3.57, 7.51, 8.11], [4.26, 5.23, 2.66], [4.98, 5.79, 8.97], [2.07, 8.51, 10.13], [5.17, 6.22, 6.58], [9.36, 5.75, 0.8], [7.95, 1.82, 10.22], [7.35, 5.44, 8.2], [0.43, 5.56, 5.92], [8.4, 0.71, 1.63], [4.64, 8.67, 6.17], [1.73, 3.34, 5.37], [4.38, 4.36, 5.15], [2.76, 1.12, 8.6], [7.77, 2.83, 8.01], [8.55, 9.36, 1.95], [5.29, 1.81, 8.79], [1.05, 7.51, 3.94], [1.19, 3.34, 7.85], [2.49, 6.13, 9.81], [10.77, 10.74, 6.3], [4.19, 0.11, 6.73], [6.03, 3.66, 3.45], [6.65, 8.55, 3.93], [2.09, 1.88, 1.44], [0.23, 7.05, 10.78], [5.49, 3.95, 7.53], [4.7, 3.02, 1.2], [6.22, 10.11, 2.08], [6.45, 8.8, 0.13], [0.01, 5.5, 2.68], [10.46, 7.69, 2.01], [3.32, 3.11, 3.25], [6.4, 6.07, 3.83], [11.01, 0.75, 1.81], [0.19, 4.72, 9.88], [7.7, 7.17, 1.95], [10.04, 2.68, 9.13], [3.59, 2.64, 6.92]], "Zr": [[6.14, 1.8, 5.81], [2.44, 9.8, 4.7], [10.01, 3.07, 1.09], [7.73, 4.5, 5.71], [4.62, 10.11, 9.21], [6.96, 8.16, 8.48], [9.21, 6.97, 4.28], [3.39, 3.55, 9.57], [1.94, 4.52, 1.1], [10.22, 9.11, 8.82], [10.42, 9.91, 3.74], [1.98, 9.58, 7.65], [2.44, 7.43, 1.61]]}}, "density": {"method": "The volume that VASP's r²SCAN gave after the learned potential's quench.", "known_error": "Against 31 measured amorphous metals it was 3% high on average, and its root-mean-square error in a change was 9%.", "g_per_cm3": 7.51}}